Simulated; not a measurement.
{"formula": "Li3IBr2", "space_group": "Imm2", "property": "electric field gradients and quadrupole couplings", "method": {"name": "r²SCAN+rVV10", "program": "dft", "known_error": "In our tests on 74 crystals, 83 quadrupole couplings of various elements lay typically 10% from the measured ones, and within 25% four times in five, though small ones can be far off."}, "notes": ["The gradients are for atoms at rest. Vzz is the tensor's principal value of largest size. A coupling is the size of eQVzz/h, for the isotope's tabulated quadrupole moment Q (Stone, IAEA, INDC(NDS)-0833, 2021). A site's number counts its element's sites in the structure's order.", "Spin–orbit coupling is left out, which can move the gradients at and beside I. In our tests it moved some heavy elements' by next to nothing, and Bi's in Bi₂Se₃ by over half.", "The remaining notes are on the crystal's structure and ground state.", "The gap of a halide in r²SCAN+rVV10 is typically 25 to 35% too narrow, by our tests.", "With spin–orbit coupling a gap in r²SCAN+rVV10 is usually too narrow, so it needn't be nearer the real one than the gap without."], "caution": "Some of these results are doubtful; see the notes after them.", "structure": {"cell": {"a": 4.258, "b": 12.755, "c": 5.926}, "sites": [["Li", "2a", 0, 0, 0], ["Li", "4d", 0, 0.3225, 0.0513], ["I", "2b", 0, 0.5, 0.7869], ["Br", "4d", 0, 0.1697, 0.7826]], "relaxed_in": "r²SCAN+rVV10", "starting_structure": "a calculated one from the Alexandria database"}, "values": {"sites": {"Li1": {"Vzz_1e21_V_per_m2": -0.03, "asymmetry": 0.78, "isotope": "7Li", "quadrupole_coupling_size_MHz": 0.029, "highest_NQR_line_MHz": 0.016}, "Li2": {"Vzz_1e21_V_per_m2": 0.028, "asymmetry": 0.24, "isotope": "7Li", "quadrupole_coupling_size_MHz": 0.027, "highest_NQR_line_MHz": 0.014}, "I": {"Vzz_1e21_V_per_m2": -3.81, "asymmetry": 0.77, "isotope": "127I", "quadrupole_coupling_size_MHz": 63.4, "highest_NQR_line_MHz": 17.4}, "Br": {"Vzz_1e21_V_per_m2": 1.39, "asymmetry": 0.94, "Vzz_axis": "along a", "isotope": "79Br", "quadrupole_coupling_size_MHz": 10.4, "highest_NQR_line_MHz": 5.92}}}, "ground_state": {"method": "r²SCAN+rVV10", "program": "dft", "energy_above_hull_meV_per_atom": 17, "magnetic_order": "none"}, "notes_on_the_results": {"notes": ["By Löwdin's projections, Br's p orbital along the axis of Vzz holds 1.91 electrons, and the two across it 1.92 each on average. These counts move charge from anions to cations, so they compare only between sites with like neighbours, and to about 0.03 electron. In our tests an imbalance of under 0.2 electron followed the gradient poorly.", "Where the asymmetry is near 1, Vzz's sign and axis say little."]}, "run_times": {"this_property": ["r²SCAN+rVV10 single point with electric field gradients (6 atoms, 240 k-points): 10 s on 4 vCPUs (AMD EPYC).", "r²SCAN+rVV10 single point (6 atoms, 240 k-points): 13 s on 4 vCPUs (AMD EPYC).", "Together these used 92 vCPU-seconds."]}}